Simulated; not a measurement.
{"formula": "TiFeGe2", "space_group": "P4/nmm", "property": "plasma frequency and Fermi velocity", "method": {"name": "r²SCAN", "program": "The DFT code and BoltzTraP2 26.3.1", "known_error": "In our tests on 28 metals, its plasma frequencies missed the measured ones by 13% in the median and were mostly too high, most of all in the magnets Fe and FeSn, at 1.7 and 2.6 times the measured."}, "notes": ["BoltzTraP2 interpolated the bands from 1404 irreducible k-points. The sums over the Fermi surface are at 300 K, without spin–orbit coupling. The plasma frequency is Drude's, unscreened. All electrons are taken to have one mean free path λ, which isn't calculated. Correlations that make electrons heavier are left out.", "These are the figures of the magnetic order that is given, and can change much with that order.", "The remaining notes are on the crystal's structure and ground state.", "r²SCAN puts the magnetic metals Cr, Fe and Co too low in energy beside many of their compounds, so one that has been made can seem unstable, most of all where that element is among its competing phases.", "r²SCAN can give a metal moments that are too large, or that the real one lacks, and can choose the wrong order."], "structure": {"origin_choice": 2, "cell": {"a": 3.636, "c": 9.042}, "sites": [["Ti", "2c", 0.25, 0.25, 0.2721], ["Fe", "2a", 0.75, 0.25, 0], ["Ge", "2b", 0.75, 0.25, 0.5], ["Ge", "2c", 0.25, 0.25, 0.8108]], "relaxed_in": "r²SCAN", "starting_structure": "a guess, made by putting other elements into a known structure and scaling its cell"}, "values": {"plasma_frequency_eV": 2.93, "rms_fermi_velocity_1e5_m_per_s": 3.35, "resistivity_times_mean_free_path_1e-16_ohm_m2": 21.8, "lowest_plasma_frequency_eV": 1.0, "highest_plasma_frequency_eV": 3.51, "resistivity_times_mean_free_path_along_best_axis_1e-16_ohm_m2": 15.4, "resistivity_times_mean_free_path_along_worst_axis_1e-16_ohm_m2": 133}, "ground_state": {"method": "r²SCAN", "program": "dft", "energy_above_hull_meV_per_atom": 35, "magnetic_order": "antiferromagnetic"}, "notes_on_the_results": {"notes": ["The plasma frequency is 3.51 eV in the ab plane and 1.00 along c, with a root mean square of 2.93. On their own k-mesh, these sums have 0.44 states per eV and atom at the Fermi level.", "The resistivity times λ is 15.4 × 10⁻¹⁶ Ω m² in the ab plane and 133 along c, with a harmonic mean of 21.8."]}, "run_times": {"this_property": ["r²SCAN single point with band energies, 11 runs (16 atoms, 392 k-points, spin-polarised): from 22 s (bands at 108 k-points) to 1.9 min (bands at 320 k-points) on 16 vCPUs, summing to 11 min.", "BoltzTraP2, band interpolation and Boltzmann transport, 5 runs (16 atoms): from 5 s (16 bands, 240 irreducible k-points) to 19 s (16 bands, 1,404 irreducible k-points) on 4 vCPUs (AMD EPYC), summing to 42 s.", "Together these used 3.0 vCPU-hours."]}}